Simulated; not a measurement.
{"formula": "Ba5Mg4Zn", "space_group": "P4/mmm", "property": "orbital make-up of the electronic states", "method": {"name": "r²SCAN, with Löwdin's projections of the states", "program": "our DFT code", "known_error": "In our tests on 61 crystals, our DFT code and VASP agreed within 0.05 eV on a centre and 1 point on a share nine times in ten, but another choice of orbitals often changes a share by 10 to 60% of itself, and typically moves a centre by 0.1 eV, or by 0.3 for an early metal's d and 0.7 for a metal's p."}, "notes": ["Our DFT code projects the states on free atoms' orbitals, made orthogonal by Löwdin's method, and our own script averages over energy, so counts and shares are approximate.", "A shell's centre is the mean energy of the middle 80% of its filled states, over all its element's atoms, and its marks are the means around their 10% and 90% points. Its count includes its share of the bonds, so a formally empty shell has one too.", "In our tests against measurement (in arXiv:1505.05245 and arXiv:2007.11150), r²SCAN put the d states of Zn and Cd 1.6 to 3.2 eV too high.", "Energies are from the Fermi level, and states are counted down to −17 eV. A shell may have gaps between its marks, so its centre is a mean and needn't be a level. Weight in a distant band can pull a mark far out, and the centre too.", "Densities of states are of both spins, and are converged to about 5%, except beside narrow peaks and in dips. Those at the Fermi level are averaged over about 0.1 eV, so beside a steep edge they take in its tail.", "The rest of the states lies in shells that aren't named, such as most elements' outer s, or in no orbital, as between the atoms. Most metals' empty p shells aren't projected on, so their neighbours' counts and shares take in part of that weight.", "The empty d shell of Ba is projected on for the shares, and not for the counts.", "The d shell of Ba is wide enough to take in part of the neighbours' states, so its weight at the Fermi level can be too high.", "These states are calculated without spin–orbit coupling, which would split Ba 5p."], "structure": {"cell": {"a": 4.272, "c": 22.028}, "sites": [["Ba", "1a", 0, 0, 0], ["Ba", "2g", 0, 0, 0.2048], ["Ba", "2g", 0, 0, 0.4118], ["Mg", "2h", 0.5, 0.5, 0.1028], ["Mg", "2h", 0.5, 0.5, 0.3068], ["Zn", "1d", 0.5, 0.5, 0.5]], "relaxed_in": "r²SCAN", "starting_structure": "a calculated one from the Alexandria database"}, "values": {"filled_shells": {"Ba 5p": {"electrons_per_atom": 6.0, "centre_eV": -14.21, "lower_mark_eV": -14.4, "upper_mark_eV": -14.0}, "Zn 3d": {"electrons_per_atom": 10.0, "centre_eV": -7.14, "lower_mark_eV": -7.2, "upper_mark_eV": -7.1}}, "states_at_the_fermi_level_per_eV_per_atom": 0.76, "mean_states_per_eV_per_atom_in_ranges_from_the_fermi_level": {"−1.5 to 0 eV": 0.66, "−0.3 to 0 eV": 0.98, "0 to 0.3 eV": 0.75, "0 to 1.5 eV": 0.75}, "shares_at_the_fermi_level_percent": {"Ba 5d": 65, "the rest": 34}, "states_at_the_fermi_level_per_eV_per_atom_of_its_element": {"Ba 5d": 1.0, "Zn 3d": 0.005}}, "ground_state": {"method": "r²SCAN", "program": "our DFT code", "energy_above_hull_meV_per_atom": 33, "magnetic_order": "none"}, "notes_on_the_results": {"notes": ["Within 1.5 eV of the Fermi level the density of states, per eV and atom and averaged over about 0.1 eV, is highest (1.30) at −0.40 eV. It stays above half of that from −0.78 to +0.88 eV. Within 1.5 eV of the Fermi level it is lowest (0.14) at the lower end of that range."]}, "run_times": {"this_property": ["Our DFT code, r²SCAN single point with density of states, 2 runs (10 atoms, 192 k-points, 675-point k-mesh for the density of states): 17 to 19 s each on 16 vCPUs (AMD EPYC).", "Of these, the runs added for the analysis of the shells (methods run: r²SCAN) used 4.5 vCPU-minutes.", "Of these, the runs added for the analysis of the Fermi level (methods run: r²SCAN) used 5.1 vCPU-minutes.", "A calculation may also rest on runs that weren't added for it."]}}